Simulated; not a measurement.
{"formula": "EuMnO3", "space_group": "Pnma", "property": "the elastic constants, and the bulk, shear and Young's moduli, in HSE06", "method": {"name": "small strains in HSE06, starting from the crystal as relaxed in HSE06", "program": "dft", "run_in": "HSE06", "as_run": ["The DFT code strained the relaxed crystal in HSE06. Its stresses aren't corrected for its coarse k-mesh, since we make no such correction for a magnetic insulator."], "by_quantity": ["bulk modulus: HSE06, Hill's mean"], "in_general": "The crystal is relaxed in HSE06, with D3 dispersion if its ground state is in HSE06+D3 or has layers, chains or molecules, and strained slightly along each independent direction, in its magnetic order. Each cell's atoms are relaxed on a coarse k-mesh, and r²SCAN's change of stress on a fine one corrects for that, except in magnetic, correlated or nearly gapless insulators. The moduli are Hill's means at 0 K. The DFT code relaxes the crystal and each strained cell's atoms, and gives the stresses. Our own scripts combine them and fit the constants."}, "notes": ["The DFT code strained the relaxed crystal in HSE06. Its stresses aren't corrected for its coarse k-mesh, since we make no such correction for a magnetic insulator."], "structure": {"cell": {"a": 5.905, "b": 7.395, "c": 5.361}, "sites": [["Eu", "4c", 0.0776, 0.25, 0.4895], ["Mn", "4a", 0, 0, 0], ["O", "4c", 0.4661, 0.25, 0.6007], ["O", "8d", 0.1689, 0.5472, 0.7065]], "relaxed_in": "HSE06", "starting_structure": "a measured one from the Crystallography Open Database"}, "values": {"bulk_modulus_in_HSE06_in_GPa": 156, "shear_modulus_in_HSE06_in_GPa": 77, "Young's_modulus_in_HSE06_in_GPa": 198}, "notes_on_the_results": {"notes": ["Elastic constants in GPa (atoms relaxed under strains of about 1%, x along a and y in the plane of a and b): C₁₁ = 185, C₁₂ = 134, C₁₃ = 90.7, C₂₂ = 322, C₂₃ = 123, C₃₃ = 257, C₄₄ = 98.4, C₅₅ = 71.0, C₆₆ = 89.2.", "A polycrystal, by Hill's mean: bulk modulus 156 GPa, shear modulus 77.1 GPa, Young's modulus 198 GPa, Poisson's ratio 0.29."]}, "run_times": {"this_calculation": ["HSE06 relaxation in a fixed cell for the elastic constants, 7 runs (20 atoms, 64 k-points, spin-polarised): from 2.6 min (2 steps) to 6.3 min (5 steps) on 16 vCPUs, summing to 27 min."]}}